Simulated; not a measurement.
{"series": "Ions by the loss of F from CH₄₋ₙFₙ, in the gas", "what_changes": "the number of H ligands that F replaces, n", "about": "These values are gathered from the members' own records, and the series may have further members that aren't given here. A pair of members is compared in the methods that have both. The methods disagree on it if two put it in opposite orders, each by more than any stated margin, and it's otherwise too close to tell if one is within that margin. Signs are counted likewise. A percentage is null where the mean size is within the margin. Agreement between methods doesn't show that they're right.", "quantities": [{"quantity": "the threshold at 0 K of dissociative attachment, with the electron on what is lost, in eV", "methods_and_checks": ["A threshold is the least energy that an electron has to bring for the parts at rest, with no barrier or resonance calculated, and a negative one means that the step gives out energy. Single points in PySCF, in a triple-zeta basis with diffuse functions (quadruple zeta for CCSD(T)), on ωB97X-D3(BJ) structures, with a shared spin–orbit shift and, unless the value is vertical, zero-point energy. A member may never have been made. Each ion has the lowest form that any start reached. Other isomers weren't searched for, and may lie lower. Thresholds of attachment aren't checked against measurements."], "members": [{"member": "e⁻ + CH3F → CH3 + F⁻", "ωB97M-V": 1.39, "PBE0-D3(BJ)": 1.39, "r²SCAN-D4": 1.23, "B2GP-PLYP-D3(BJ)": 1.26, "CCSD(T)": 1.33}, {"member": "e⁻ + CH2F2 → CH2F + F⁻", "ωB97M-V": 1.76, "PBE0-D3(BJ)": 1.75, "r²SCAN-D4": 1.65, "B2GP-PLYP-D3(BJ)": 1.64, "CCSD(T)": 1.73}, {"member": "e⁻ + CHF3 → CHF2 + F⁻", "ωB97M-V": 2.11, "PBE0-D3(BJ)": 2.06, "r²SCAN-D4": 1.99, "B2GP-PLYP-D3(BJ)": 1.96, "CCSD(T)": 2.08}, {"member": "e⁻ + CF4 → CF3 + F⁻", "ωB97M-V": 2.26, "PBE0-D3(BJ)": 2.18, "r²SCAN-D4": 2.11, "B2GP-PLYP-D3(BJ)": 2.07, "CCSD(T)": 2.22}], "agreement": {"margin": 0.05, "all methods": {"on_each_member's_sign": {"agree": 4, "disagree": 0}, "on_each_pair's_order": {"agree": 6, "disagree": 0}}, "PBE0-D3(BJ) against ωB97M-V": {"on_each_member's_sign": {"agree": 4, "disagree": 0}, "on_each_pair's_order": {"agree": 6, "disagree": 0}, "mean_difference": -0.035, "mean_absolute_difference_as_percent_of_the_mean_size": 1.9, "mean_absolute_difference_in_changes_between_members_as_percent_of_their_mean_size": 9.5}, "r²SCAN-D4 against ωB97M-V": {"on_each_member's_sign": {"agree": 4, "disagree": 0}, "on_each_pair's_order": {"agree": 6, "disagree": 0}, "mean_difference": -0.135, "mean_absolute_difference_as_percent_of_the_mean_size": 7.2, "mean_absolute_difference_in_changes_between_members_as_percent_of_their_mean_size": 6.1}, "B2GP-PLYP-D3(BJ) against ωB97M-V": {"on_each_member's_sign": {"agree": 4, "disagree": 0}, "on_each_pair's_order": {"agree": 6, "disagree": 0}, "mean_difference": -0.147, "mean_absolute_difference_as_percent_of_the_mean_size": 7.8, "mean_absolute_difference_in_changes_between_members_as_percent_of_their_mean_size": 7.8}, "CCSD(T) against ωB97M-V": {"on_each_member's_sign": {"agree": 4, "disagree": 0}, "on_each_pair's_order": {"agree": 6, "disagree": 0}, "mean_difference": -0.04, "mean_absolute_difference_as_percent_of_the_mean_size": 2.1, "mean_absolute_difference_in_changes_between_members_as_percent_of_their_mean_size": 3.4}}}, {"quantity": "the threshold at 0 K of dissociative ionisation, in eV", "methods_and_checks": ["A threshold is the least energy that an electron has to bring for the parts at rest, with no barrier or resonance calculated, and a negative one means that the step gives out energy. Single points in PySCF, in a triple-zeta basis with diffuse functions (quadruple zeta for CCSD(T)), on ωB97X-D3(BJ) structures, with a shared spin–orbit shift and, unless the value is vertical, zero-point energy. A member may never have been made. Each ion has the lowest form that any start reached. Other isomers weren't searched for, and may lie lower. The check that follows covers only the members that are marked as within it. On 16 measured thresholds of dissociative ionisation (of halomethanes, three hydrides and three carbonyls), ωB97M-V is off by a mean of 0.25 eV (2.1%), which passes the limit of 3% that was set beforehand, as do its trends."], "members": [{"member": "e⁻ + CH3F → CH3⁺ + F + 2 e⁻", "note": "It's within the check.", "ωB97M-V": 14.46, "PBE0-D3(BJ)": 14.6, "r²SCAN-D4": 14.67, "B2GP-PLYP-D3(BJ)": 14.39, "CCSD(T)": 14.48}, {"member": "e⁻ + CH2F2 → CH2F⁺ + F + 2 e⁻", "note": "It's within the check.", "ωB97M-V": 14.05, "PBE0-D3(BJ)": 14.13, "r²SCAN-D4": 14.19, "B2GP-PLYP-D3(BJ)": 14.02, "CCSD(T)": 14.07}, {"member": "e⁻ + CHF3 → CHF2⁺ + F + 2 e⁻", "note": "It's within the check.", "ωB97M-V": 14.04, "PBE0-D3(BJ)": 14.07, "r²SCAN-D4": 14.1, "B2GP-PLYP-D3(BJ)": 14.02, "CCSD(T)": 14.1}, {"member": "e⁻ + CF4 → CF3⁺ + F + 2 e⁻", "note": "It's within the check.", "ωB97M-V": 14.51, "PBE0-D3(BJ)": 14.48, "r²SCAN-D4": 14.51, "B2GP-PLYP-D3(BJ)": 14.5, "CCSD(T)": 14.6}], "agreement": {"margin": 0.05, "all methods": {"on_each_member's_sign": {"agree": 4, "disagree": 0}, "on_each_pair's_order": {"agree": 4, "disagree": 1, "too_close_to_tell": 1}}, "PBE0-D3(BJ) against ωB97M-V": {"on_each_member's_sign": {"agree": 4, "disagree": 0}, "on_each_pair's_order": {"agree": 4, "disagree": 0, "too_close_to_tell": 2}, "mean_difference": 0.055, "mean_absolute_difference_as_percent_of_the_mean_size": 0.5, "mean_absolute_difference_in_changes_between_members_as_percent_of_their_mean_size": 30.8}, "r²SCAN-D4 against ωB97M-V": {"on_each_member's_sign": {"agree": 4, "disagree": 0}, "on_each_pair's_order": {"agree": 4, "disagree": 0, "too_close_to_tell": 2}, "mean_difference": 0.102, "mean_absolute_difference_as_percent_of_the_mean_size": 0.7, "mean_absolute_difference_in_changes_between_members_as_percent_of_their_mean_size": 39.0}, "B2GP-PLYP-D3(BJ) against ωB97M-V": {"on_each_member's_sign": {"agree": 4, "disagree": 0}, "on_each_pair's_order": {"agree": 4, "disagree": 0, "too_close_to_tell": 2}, "mean_difference": -0.0325, "mean_absolute_difference_as_percent_of_the_mean_size": 0.2, "mean_absolute_difference_in_changes_between_members_as_percent_of_their_mean_size": 10.4}, "CCSD(T) against ωB97M-V": {"on_each_member's_sign": {"agree": 4, "disagree": 0}, "on_each_pair's_order": {"agree": 4, "disagree": 0, "too_close_to_tell": 2}, "mean_difference": 0.0475, "mean_absolute_difference_as_percent_of_the_mean_size": 0.3, "mean_absolute_difference_in_changes_between_members_as_percent_of_their_mean_size": 13.7}}}, {"quantity": "the threshold at 0 K of dissociative attachment, with the electron on what remains, in eV", "methods_and_checks": ["A threshold is the least energy that an electron has to bring for the parts at rest, with no barrier or resonance calculated, and a negative one means that the step gives out energy. Single points in PySCF, in a triple-zeta basis with diffuse functions (quadruple zeta for CCSD(T)), on ωB97X-D3(BJ) structures, with a shared spin–orbit shift and, unless the value is vertical, zero-point energy. A member may never have been made. Each ion has the lowest form that any start reached. Other isomers weren't searched for, and may lie lower. Thresholds of attachment aren't checked against measurements."], "members": [{"member": "e⁻ + CH3F → CH3⁻ + F", "ωB97M-V": 4.67, "PBE0-D3(BJ)": 4.69, "r²SCAN-D4": 4.65, "B2GP-PLYP-D3(BJ)": 4.66, "CCSD(T)": 4.62}, {"member": "e⁻ + CH2F2 → CH2F⁻ + F", "ωB97M-V": 4.88, "PBE0-D3(BJ)": 4.96, "r²SCAN-D4": 4.94, "B2GP-PLYP-D3(BJ)": 4.91, "CCSD(T)": 4.89}, {"member": "e⁻ + CHF3 → CHF2⁻ + F", "ωB97M-V": 4.69, "PBE0-D3(BJ)": 4.81, "r²SCAN-D4": 4.8, "B2GP-PLYP-D3(BJ)": 4.72, "CCSD(T)": 4.72}, {"member": "e⁻ + CF4 → CF3⁻ + F", "ωB97M-V": 3.76, "PBE0-D3(BJ)": 3.9, "r²SCAN-D4": 3.89, "B2GP-PLYP-D3(BJ)": 3.77, "CCSD(T)": 3.8}], "agreement": {"margin": 0.05, "all methods": {"on_each_member's_sign": {"agree": 4, "disagree": 0}, "on_each_pair's_order": {"agree": 5, "disagree": 0, "too_close_to_tell": 1}}, "PBE0-D3(BJ) against ωB97M-V": {"on_each_member's_sign": {"agree": 4, "disagree": 0}, "on_each_pair's_order": {"agree": 5, "disagree": 0, "too_close_to_tell": 1}, "mean_difference": 0.09, "mean_absolute_difference_as_percent_of_the_mean_size": 2.0, "mean_absolute_difference_in_changes_between_members_as_percent_of_their_mean_size": 11.8}, "r²SCAN-D4 against ωB97M-V": {"on_each_member's_sign": {"agree": 4, "disagree": 0}, "on_each_pair's_order": {"agree": 5, "disagree": 0, "too_close_to_tell": 1}, "mean_difference": 0.07, "mean_absolute_difference_as_percent_of_the_mean_size": 1.8, "mean_absolute_difference_in_changes_between_members_as_percent_of_their_mean_size": 14.8}, "B2GP-PLYP-D3(BJ) against ωB97M-V": {"on_each_member's_sign": {"agree": 4, "disagree": 0}, "on_each_pair's_order": {"agree": 5, "disagree": 0, "too_close_to_tell": 1}, "mean_difference": 0.015, "mean_absolute_difference_as_percent_of_the_mean_size": 0.4, "mean_absolute_difference_in_changes_between_members_as_percent_of_their_mean_size": 4.1}, "CCSD(T) against ωB97M-V": {"on_each_member's_sign": {"agree": 4, "disagree": 0}, "on_each_pair's_order": {"agree": 5, "disagree": 0, "too_close_to_tell": 1}, "mean_difference": 0.0075, "mean_absolute_difference_as_percent_of_the_mean_size": 0.7, "mean_absolute_difference_in_changes_between_members_as_percent_of_their_mean_size": 8.6}}}]}